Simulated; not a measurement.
{"formula": "TlI", "space_group": "Pm-3m", "property": "relaxed structure and ground state", "method": {"name": "r²SCANh", "program": "dft", "in_general": "The crystal is relaxed with density functional theory in a plane-wave PAW code, using r²SCANh, a hybrid of r²SCAN with a tenth of exact exchange, with spin. DFT starts from a learned potential's guess (PET-MAD or PET-OMat) where that lies near the starting structure, and from the starting structure too where the guess goes far. A few collinear magnetic orders are tried wherever a moment survives, and the relaxation keeps the starting symmetry unless such an order lowers it. All this is at 0 K, for perfectly ordered crystals, without zero-point energy, spin–orbit coupling, a Hubbard U or long-range dispersion forces. Here r²SCAN relaxes each crystal first and searches its magnetic orders. r²SCANh then relaxes it again on a coarser k-mesh, and its energy is corrected to the usual mesh by the change that r²SCAN shows between the two. That leaves an error of about 2 meV per atom in an insulator, and up to 20 in a metal. Where both functionals give a crystal no moments and a gap of over 0.15 eV, and r²SCAN shows that the coarser mesh displaces its structure, that is corrected in the same way.", "caveats": ["Spin–orbit coupling, which is left out, may narrow this gap. In our tests on 202 insulators with thallium, pooled over methods from PBE and r²SCAN to hybrids and G₀W₀, it took 0.15 eV off the gap in the median, and up to 1.0."]}, "values": {"volume_Å3_per_atom": 38.18, "density_g_per_cm3": 7.2, "formation_energy_eV_per_atom": -0.764, "band_gap_eV": 2.53, "least_direct_gap_eV": 2.9, "magnetic_order": "none"}, "structure": {"cell": {"a": 4.243}, "sites": [["Tl", "1a", 0, 0, 0], ["I", "1b", 0.5, 0.5, 0.5]], "relaxed_in": "r²SCANh", "starting_structure": "a calculated one from the Materials Project", "before_relaxation": {"space_group": "Pm-3m", "cell": {"a": 4.238}, "sites": [["Tl", "1a", 0, 0, 0], ["I", "1b", 0.5, 0.5, 0.5]]}}, "notes_on_the_results": {"notes": ["Relaxed TlI: space group Pm-3m, 2 atoms in the primitive cell, 38.18 Å³ per atom, 7.20 g/cm³", "Neighbours: Tl has 8 I at 3.67 Å [TlI₈ cube]. I has 8 Tl at 3.67 Å.", "Formation energy: −0.764 eV per atom, from hcp Tl (space group P6_3/mmc) and solid I₂ (space group Cmce).", "Magnetism: no moments.", "r²SCAN had relaxed the crystal to 38.24 Å³ per atom.", "Band gap (r²SCANh): 2.53 eV, indirect, from a point near k = (0.17, 0.17, 0.17) to R. The least direct gap is 2.90 eV, at X. Spin–orbit coupling, which is left out, may narrow this gap. In our tests on 202 insulators with thallium, pooled over methods from PBE and r²SCAN to hybrids and G₀W₀, it took 0.15 eV off the gap in the median, and up to 1.0. On this structure r²SCAN's gap is 2.07 eV, and its least direct gap is 2.48 eV. Here k is in the reciprocal axes of the conventional cell."]}, "run_times": {"this_calculation": ["r²SCAN single point, 3 runs (2 atoms): from 2 s (500 k-points) to 6 s (108 k-points, spin-polarised) on 4 vCPUs (Intel Xeon), summing to 13 s.", "r²SCAN relaxation, 2 runs (2 atoms, 4 steps): 7 s (500 k-points) and 15 s (108 k-points) on 4 vCPUs (Intel Xeon).", "r²SCANh relaxation (2 atoms, 54 k-points, 3 steps): 28 s on 16 vCPUs (Intel Xeon).", "r²SCAN single point with band energies, 3 runs (2 atoms, 108 k-points): from 2 s (bands at 18 k-points) to 3 s (bands at 50 k-points) on 4 vCPUs (Intel Xeon), summing to 7 s.", "r²SCANh single point with band energies (2 atoms, 108 k-points, bands at 4 k-points): 13 s on 16 vCPUs (AMD EPYC).", "Together these used 14 vCPU-minutes."]}}